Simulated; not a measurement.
{"formula": "Mg2Pt4Cu2B", "space_group": "I4/mmm", "property": "orbital make-up of the electronic states", "method": {"name": "r²SCAN, with Löwdin's projections of the states", "program": "our DFT code", "known_error": "In our tests on 61 crystals, our DFT code and VASP agreed within 0.05 eV on a centre and 1 point on a share nine times in ten, but another choice of orbitals often changes a share by 10 to 60% of itself, and typically moves a centre by 0.1 eV, or by 0.3 for an early metal's d and 0.7 for a metal's p."}, "notes": ["Our DFT code projects the states on free atoms' orbitals, made orthogonal by Löwdin's method, and our own script averages over energy, so counts and shares are approximate.", "A shell's centre is the mean energy of the middle 80% of its filled states, over all its element's atoms, and its marks are the means around their 10% and 90% points. Its count includes its share of the bonds, so a formally empty shell has one too.", "Energies are from the Fermi level, and states are counted down to −12 eV, or −17 for B 2p. A shell may have gaps between its marks, so its centre is a mean and needn't be a level. Weight in a distant band can pull a mark far out, and the centre too.", "Densities of states are of both spins, and are converged to about 5%, except beside narrow peaks and in dips. Those at the Fermi level are averaged over about 0.1 eV, so beside a steep edge they take in its tail.", "These states are calculated without spin–orbit coupling, which would split Pt 5d."], "caution": "Some of these results are doubtful; see the notes after them.", "values": {"filled_shells": {"Pt 5d": {"electrons_per_atom": 9.1, "centre_eV": -3.93, "lower_mark_eV": -6.2, "upper_mark_eV": -1.9}, "Cu 3d": {"electrons_per_atom": 9.7, "centre_eV": -3.17, "lower_mark_eV": -4.8, "upper_mark_eV": -1.9}, "B 2p": {"electrons_per_atom": 2.8, "centre_eV": -5.78, "lower_mark_eV": -7.9, "upper_mark_eV": -1.5}}, "states_at_the_fermi_level_per_eV_per_atom": 0.22, "mean_states_per_eV_per_atom_in_ranges_from_the_fermi_level": {"−1.5 to 0 eV": 0.26, "−0.3 to 0 eV": 0.2, "0 to 0.3 eV": 0.25, "0 to 1.5 eV": 0.27}, "shares_at_the_fermi_level_percent": {"Pt 5d": 32, "B 2p": 13, "Cu 3d": 10, "the rest": 44}, "states_at_the_fermi_level_per_eV_per_atom_of_its_element": {"Pt 5d": 0.16, "Cu 3d": 0.1, "B 2p": 0.26}}, "structure": {"cell": {"a": 5.689, "c": 7.73}, "sites": [["Mg", "4d", 0, 0.5, 0.25], ["Pt", "8h", 0.2557, 0.2557, 0], ["Cu", "4e", 0, 0, 0.2677], ["B", "2a", 0, 0, 0]], "relaxed_in": "r²SCAN", "starting_structure": "a calculated one from the Alexandria database"}, "ground_state": {"method": "r²SCAN", "program": "our DFT code", "energy_above_hull_meV_per_atom": 0, "magnetic_order": "none"}, "notes_on_the_results": {"notes": ["Within 1.5 eV of the Fermi level the density of states, per eV and atom and averaged over about 0.1 eV, is highest (1.00) at the lower end of that range. Within 1.5 eV of the Fermi level it is lowest (0.17) at −0.90 eV.", "The rest of the states lies in shells that aren't named, such as most elements' outer s, or in no orbital, as between the atoms. At the Fermi level it is so large that the named shells are a poor description. Most metals' empty p shells aren't projected on, so their neighbours' counts and shares take in part of that weight."]}, "run_times": {"this_property": ["Our DFT code, r²SCAN single point with density of states (9 atoms, 9×9×9 k-mesh, 16×16×16 k-mesh for the density of states): 20 s on 16 vCPUs (AMD EPYC)."]}}